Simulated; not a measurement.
{"formula": "Sc2Pt3AuSi4", "space_group": "P-4m2", "property": "Bader charges", "method": {"name": "r²SCAN, with Bader's analysis of the density", "program": "our DFT code", "known_error": "In our tests on over 100 crystals, our DFT code's and VASP's mean charges of an element differed by 0.01 e in the median, and by about 0.3 e at most, in perchlorates, where our DFT code's match a calculation with all the electrons."}, "notes": ["Sites are numbered by element in the order of the structure's list, and are given only where an element's atoms differ by 0.05 e or more.", "A Bader charge is not an oxidation state: in a salt it's usually smaller, and in an alloy it also counts how the atoms share the space.", "Our own script averages the atoms' charges, and gives any maximum of the density on a bond between two like atoms of a non-metal or metalloid to those atoms.", "Electrons between the atoms, as in an electride, count as an atom's unless the density has a maximum there.", "The values leave out spin–orbit coupling."], "structure": {"cell": {"a": 4.075, "c": 10.017}, "sites": [["Sc", "2g", 0, 0.5, 0.2501], ["Pt", "1a", 0, 0, 0], ["Pt", "2g", 0, 0.5, 0.6266], ["Au", "1b", 0.5, 0.5, 0], ["Si", "1c", 0.5, 0.5, 0.5], ["Si", "1d", 0, 0, 0.5], ["Si", "2g", 0, 0.5, 0.8579]], "relaxed_in": "r²SCAN", "starting_structure": "a calculated one from the Alexandria database"}, "values": {"mean_charges_e": {"Sc": 1.67, "Pt": -2.22, "Au": -1.02, "Si": 1.09}, "charges_of_unlike_sites_e": {"Pt1": -1.31, "Pt2": -2.67, "Si1": 1.34, "Si2": 1.33, "Si3": 0.83}, "mean_basin_volumes_Å3": {"Sc": 11.8, "Pt": 25.4, "Au": 21.0, "Si": 11.4}}, "ground_state": {"method": "r²SCAN", "program": "our DFT code", "energy_above_hull_meV_per_atom": 50, "magnetic_order": "none"}, "run_times": {"this_property": ["Our DFT code, r²SCAN single point with Bader charges (10 atoms, 576 k-points): 48 s on 4 vCPUs (AMD EPYC)."]}}